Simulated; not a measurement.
{"formula": "Cu2MgSiSe4", "space_group": "Pmn2_1", "property": "point defect", "of": {"defect": "Cu vacancy"}, "method": {"name": "HSE06 supercell at one k-point, with the atoms relaxed from where r²SCAN left them after a search in PBEsol, and corrected for its size, with r²SCAN's changes of energy in a larger supercell of 160 atoms", "program": "VASP 6.6.1, with our DFT code for the band gap and the permittivities, and pydefect 0.10.1 for the correction", "known_error": "This sort of defect wasn't checked systematically, but donors' levels deeper than 0.1 eV were 0.3 eV from measured ones on average, and anion vacancies' 0.5 eV; those tests had no larger supercell and no relaxation in the hybrid."}, "notes": ["Charges from +1 to −1 were calculated, in a supercell of 64 atoms whose images lie 12.3 Å apart. There, at one mean-value k-point, away from Γ, VASP relaxed six defect structures with PBEsol, and then, with r²SCAN, the best at each charge that the defect held. A relaxation stops, often at its first step in the second functional, once it is predicted to gain under 4 meV more in the first or 8 meV in the second, and that gain is counted. One that runs out of steps may have up to 50 meV left. The size correction (after Kumagai and Oba) uses a static permittivity of 8.8 to 9.3 by axis.", "A shallow level's depth isn't the hybrid's own, since the model takes its mass and permittivity from the study in r²SCAN.", "The remaining notes are on the crystal's structure and ground state.", "r²SCAN puts Cu's and Ag's filled d levels too high, so such a compound's gap is typically 0.6 to 1.1 eV too narrow, and can close."], "caution": "Some of these results are doubtful; see the notes after them.", "structure": {"cell": {"a": 7.955, "b": 6.782, "c": 6.514}, "sites": [["Cu", "4b", 0.2474, 0.177, 0], ["Mg", "2a", 0, 0.3461, 0.4889], ["Si", "2a", 0, 0.6764, 0.9913], ["Se", "2a", 0, 0.3533, 0.8868], ["Se", "2a", 0, 0.6967, 0.344], ["Se", "4b", 0.2315, 0.8409, 0.8678]], "relaxed_in": "r²SCAN", "starting_structure": "a measured one from the Crystallography Open Database"}, "values": {"host_band_gap_eV": 2.18, "stable_charges": [0, -1], "transition_levels": [{"charges": "0/-1", "above_valence_band_eV": 0.11, "below_conduction_band_eV": 2.07, "kind": "shallow acceptor"}]}, "ground_state": {"method": "r²SCAN", "program": "our DFT code", "energy_above_hull_meV_per_atom": 14, "magnetic_order": "none"}, "notes_on_the_results": {"notes": ["VASP then relaxed the perfect cell and two of the defect's structures in HSE06, on the same lattice. The perfect cell's atoms moved by up to 0.02 Å, which gained 0.08 eV, and the defect's structures were given the same moves beforehand. The valence-band top is the perfect cell's highest level, moved by r²SCAN's step from its k-point to the true top. The gap of 2.18 eV is HSE06's by our DFT code on r²SCAN's structure, plus the 0.08 eV by which relaxing widened it at the cell's k-point.", "With r²SCAN, VASP also relaxed the states that are stable or nearly so in a larger supercell, of 160 atoms whose images lie 15.9 Å apart, and corrected them likewise. That changed their energies by 0.00 eV at −1. HSE06 wasn't run in that cell, and its energies at those charges are given the same changes.", "As the Fermi level rises through the gap, the defect's charge goes from 0 to −1. (0/−1) is shallow: no deeper state of its hole was found, and a hydrogen-like model with a calculated band mass of 0.65 free-electron masses binds it by roughly 0.11 eV. No positive state was found to be stable in the gap.", "Counting from the valence-band top, the study from r²SCAN's energies, in HSE06's gap of 2.10 eV on r²SCAN's structure, has (0/−1) shallow, about 0.11 eV from the valence-band top by a hydrogen-like model.", "At a charge of −1, its 4 nearest Se (at first 2.42 to 2.45 Å away) move about 0.1 Å inwards.", "In HSE06 some of the charge is in a band at a charge of 0, so that state is left out.", "The defect's own relaxation in HSE06 gained 0.00 eV at −1.", "These further numbers aren't settled. A state at a charge of 0 isn't counted, since some of the charge is in a band. If it is counted, then by HSE06's own states, at 0 and −1, (0/−1) lies 0.15 eV above the valence-band top. The energy of so spread a hole depends on the cell. At its one k-point, the perfect crystal's highest filled level lies 0.12 eV below the valence-band top, and the hole gains up to 0.09 eV by exchange with itself."]}, "run_times": {"this_property": ["Our DFT code, r²SCAN single point (16 atoms, 36 k-points): 23 s on 4 vCPUs (AMD EPYC).", "Our DFT code, HSE06 single point with band energies (16 atoms, 54 k-points, bands at 5 k-points): 5.0 min on 16 vCPUs (AMD EPYC).", "Our DFT code, r²SCAN single point with band energies (16 atoms, 54 k-points, bands at 4 k-points): 20 s on 4 vCPUs (AMD EPYC).", "Our DFT code, r²SCAN DFPT Γ-point phonons, permittivity and Born charges with their ground state (16 atoms, 72 k-points, further k-points of its own for the field's response): 10 min on 4 vCPUs (Intel Xeon 6975P-C).", "pydefect, finite-size charge corrections, 7 runs: 2 to 3 s each on 4 vCPUs, summing to 18 s.", "Its runs, timed or not, include those on the perfect crystal, and the semilocal search for the defect's structures."]}}